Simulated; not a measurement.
{"formula": "K2Cr3As3", "space_group": "Amm2", "property": "orbital make-up of the electronic states", "method": {"name": "r²SCAN, with Löwdin's projections of the states", "program": "our DFT code", "known_error": "In our tests on 61 crystals, our DFT code and VASP agreed within 0.05 eV on a centre and 1 point on a share nine times in ten, but another choice of orbitals often changes a share by 10 to 60% of itself, and typically moves a centre by 0.1 eV, or by 0.3 for an early metal's d and 0.7 for a metal's p."}, "notes": ["Our DFT code projects the states on free atoms' orbitals, made orthogonal by Löwdin's method, and our own script averages over energy, so counts and shares are approximate.", "A shell's centre is the mean energy of the middle 80% of its filled states, over all its element's atoms, and its marks are the means around their 10% and 90% points. Its count includes its share of the bonds, so a formally empty shell has one too.", "Energies are from the Fermi level, and states are counted down to −17 eV. A shell may have gaps between its marks, so its centre is a mean and needn't be a level. Weight in a distant band can pull a mark far out, and the centre too.", "Densities of states are of both spins, and are converged to about 5%, except beside narrow peaks and in dips. Those at the Fermi level are averaged over about 0.1 eV, so beside a steep edge they take in its tail.", "The empty d shell of K isn't projected on, though those of Ca, Sr and Ba are. So the other atoms' figures take in part of that weight, and can read up to about a fifth higher than they would beside one of those three.", "The rest of the states lies in shells that aren't named, such as most elements' outer s, or in no orbital, as between the atoms. Most metals' empty p shells aren't projected on, so their neighbours' counts and shares take in part of that weight.", "The remaining notes are on the crystal's structure and ground state.", "r²SCAN can give a metal moments that are too large, or that the real one lacks, and can choose the wrong order.", "r²SCAN's large moments on Cr made several metals' volumes over 5% too large in our tests."], "caution": "The crystal's structure or ground state is in some doubt; see the notes after the results.", "structure": {"cell": {"a": 4.369, "b": 10.157, "c": 17.305}, "sites": [["K", "2a", 0, 0, 0], ["K", "2b", 0.5, 0, 0.2108], ["K", "4d", 0, 0.1923, 0.806], ["Cr", "2a", 0, 0, 0.6234], ["Cr", "2b", 0.5, 0, 0.4551], ["Cr", "4d", 0, 0.1469, 0.4903], ["Cr", "4e", 0.5, 0.1508, 0.5922], ["As", "2a", 0, 0, 0.3722], ["As", "2b", 0.5, 0, 0.708], ["As", "4d", 0, 0.2433, 0.122], ["As", "4e", 0.5, 0.2456, 0.958]], "relaxed_in": "r²SCAN", "starting_structure": "a calculated one from the Materials Cloud three-dimensional crystals database, as copied in the data set Massive Atomic Diversity"}, "values": {"filled_shells": {"K 3p": {"electrons_per_atom": 6.0, "centre_eV": -15.01, "lower_mark_eV": -15.3, "upper_mark_eV": -14.9}, "Cr 3d": {"electrons_per_atom": 5.0, "centre_eV": -2.08, "lower_mark_eV": -4.2, "upper_mark_eV": -0.7}, "As 4s": {"electrons_per_atom": 1.7, "centre_eV": -10.76, "lower_mark_eV": -11.5, "upper_mark_eV": -7.4}, "As 4p": {"electrons_per_atom": 4.0, "centre_eV": -2.61, "lower_mark_eV": -4.4, "upper_mark_eV": -0.9}}, "states_at_the_fermi_level_per_eV_per_atom": 0.21, "mean_states_per_eV_per_atom_in_ranges_from_the_fermi_level": {"−1.5 to 0 eV": 0.76, "−0.3 to 0 eV": 0.33, "0 to 0.3 eV": 0.29, "0 to 1.5 eV": 0.38}, "shares_at_the_fermi_level_percent": {"Cr 3d": 59, "As 4p": 32, "As 4s": 1, "the rest": 8}, "states_at_the_fermi_level_per_eV_per_atom_of_its_element": {"Cr 3d": 0.33, "As 4s": 0.007, "As 4p": 0.18}}, "ground_state": {"method": "r²SCAN", "program": "our DFT code", "energy_above_hull_meV_per_atom": 0, "magnetic_order": "ferrimagnetic"}, "notes_on_the_results": {"notes": ["Within 1.5 eV of the Fermi level the density of states, per eV and atom and averaged over about 0.1 eV, is highest (1.56) at −1.25 eV. It stays above half of that from −1.58 to −0.88 eV, which reaches beyond those 1.5 eV. Within 1.5 eV of the Fermi level it is lowest (0.21) at the Fermi level.", "The remaining notes are on the crystal's structure and ground state.", "The crystal's relaxation began in space group P-6m2 with 16 atoms in the primitive cell, and didn't keep that symmetry.", "Learned potentials relaxed some other structures of this formula and put them higher, and DFT didn't calculate them, so one may still be lower.", "A non-collinear magnetic order, of which none was calculated, is likely to be lower."]}, "run_times": {"this_property": ["Our DFT code, r²SCAN single point with density of states (16 atoms, 128 k-points, 960-point k-mesh for the density of states, spin-polarised): 3.8 min on 16 vCPUs (AMD EPYC)."]}}